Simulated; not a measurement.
{"formula": "C16H12N2S4", "space_group": "P-1", "property": "band gap", "method": {"name": "HSE06, without phonons or spin–orbit coupling, but for the values that name the coupling", "program": "dft", "known_error": ""}, "notes": ["Coordinates of k are in the reciprocal axes of the conventional cell."], "structure": {"cell": {"a": 7.346, "b": 9.948, "c": 11.28, "alpha": 101.8, "beta": 103.66, "gamma": 99.99}, "sites": [["C", "2i", 0.1147, 0.2423, 0.4113], ["C", "2i", 0.1342, 0.0223, 0.2337], ["C", "2i", 0.1625, 0.7817, 0.1542], ["C", "2i", 0.1668, 0.8226, 0.2825], ["C", "2i", 0.179, 0.6482, 0.0986], ["C", "2i", 0.1883, 0.726, 0.3559], ["C", "2i", 0.2009, 0.5538, 0.1734], ["C", "2i", 0.2054, 0.5926, 0.3006], ["C", "2i", 0.3085, 0.4312, 0.6993], ["C", "2i", 0.3199, 0.2844, 0.498], ["C", "2i", 0.3322, 0.1997, 0.6926], ["C", "2i", 0.3335, 0.2448, 0.8189], ["C", "2i", 0.3453, 0.0628, 0.643], ["C", "2i", 0.3494, 0.1548, 0.8983], ["C", "2i", 0.3615, 0.9735, 0.7226], ["C", "2i", 0.3633, 0.0184, 0.8485], ["H", "2i", 0.0296, 0.1517, 0.4299], ["H", "2i", 0.0443, 0.3305, 0.4217], ["H", "2i", 0.175, 0.6185, 0], ["H", "2i", 0.1915, 0.7556, 0.4545], ["H", "2i", 0.2155, 0.449, 0.1327], ["H", "2i", 0.2239, 0.5183, 0.3581], ["H", "2i", 0.3382, 0.0263, 0.5443], ["H", "2i", 0.3513, 0.1902, 0.9963], ["H", "2i", 0.3728, 0.8663, 0.6871], ["H", "2i", 0.3742, 0.9454, 0.9076], ["H", "2i", 0.3975, 0.2027, 0.4771], ["H", "2i", 0.3989, 0.3825, 0.4874], ["N", "2i", 0.1511, 0.9592, 0.3244], ["N", "2i", 0.3192, 0.3055, 0.6295], ["S", "2i", 0.1097, 0.1949, 0.2469], ["S", "2i", 0.1357, 0.9213, 0.0869], ["S", "2i", 0.2952, 0.5777, 0.6524], ["S", "2i", 0.3146, 0.4192, 0.8519]], "relaxed_in": "r²SCAN+rVV10", "starting_structure": "a measured one from the Crystallography Open Database"}, "values": {"band_gap_eV": 3.5, "gap_type": "indirect", "valence_top_at": "zone-boundary point k = (0.5, 0, 0)", "conduction_bottom_at": "zone-boundary point k = (0.5, 0, −0.5)", "least_direct_gap_eV": 3.55, "least_direct_gap_at": "zone-boundary point k = (0.5, 0, −0.5)", "band_gap_with_spin_orbit_eV": 3.5}, "ground_state": {"method": "r²SCAN+rVV10", "program": "dft", "energy_above_hull_meV_per_atom": 192, "band_gap_eV": 2.83, "magnetic_order": "none"}, "notes_on_the_results": {"notes": ["At their nearest, the two edges' k-points lie 0.30 Å⁻¹ apart.", "Spin–orbit coupling doesn't change the gap in r²SCAN on this structure, and so is taken not to change HSE06's.", "The remaining notes are on the crystal's structure and ground state.", "Its volume ends 6% smaller than in the measured structure from which it began. The calculation leaves out thermal and zero-point expansion."]}, "run_times": {"this_property": ["HSE06 single point with band energies (68 atoms, 12 k-points, bands at 6 k-points): 55 s on 32 vCPUs (Intel Xeon).", "r²SCAN single point, 2 runs (68 atoms): 13 s (12 k-points) and 13 s (60 k-points) on 16 vCPUs.", "r²SCAN single point with band energies, 2 runs (68 atoms, 12 k-points): 13 s (bands at 45 k-points) and 22 s (bands at 87 k-points) on 16 vCPUs (AMD EPYC).", "r²SCAN+SOC single point with band energies (68 atoms, 12 k-points, with a search for the band edges over many further k-points): 66 s on 16 vCPUs (Intel Xeon).", "Together these used 63 vCPU-minutes.", "Of these, the runs added for a study of the band edges with spin–orbit coupling (methods run: r²SCAN, r²SCAN+SOC) used 34 vCPU-minutes.", "A calculation may also rest on runs that weren't added for it."]}}